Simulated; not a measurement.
{"formula": "Lu2Sn2O7", "space_group": "Fd-3m", "property": "point defect", "of": {"defect": "N on O's site", "site": ["O", "48f", 0.4098, 0.125, 0.125]}, "method": {"name": "r²SCAN supercell at one k-point, searched from several starting structures in PBEsol, corrected for its size, and set against HSE06's band edges", "program": "VASP 6.6.1, with our DFT code for the band edges and the permittivity, our DFT code for the search for higher spins, and pydefect 0.10.1 for the correction", "known_error": "Twenty-four acceptors' levels were 0.26 eV from measured ones on average, and mostly too deep; formation energies were 0.5 eV off for Schottky and Frenkel pairs, nearly all in halides, and a like calculation of neutral oxygen vacancies was 0.8 eV off."}, "notes": ["The remaining notes are on the crystal's structure and ground state.", "The gap in r²SCAN is typically 20 to 30% too narrow, by our tests."], "structure": {"origin_choice": 2, "cell": {"a": 10.3}, "sites": [["Lu", "16c", 0, 0, 0], ["Sn", "16d", 0.5, 0.5, 0.5], ["O", "8a", 0.125, 0.125, 0.125], ["O", "48f", 0.4098, 0.125, 0.125]], "relaxed_in": "r²SCAN", "starting_structure": "a calculated one from the Materials Project"}, "values": {"host_band_gap_eV": 4.42, "stable_charges": null, "transition_levels": [{"charges": "+3/+2", "above_valence_band_eV": null, "below_conduction_band_eV": null}, {"charges": "+2/+1", "above_valence_band_eV": null, "below_conduction_band_eV": null}, {"charges": "+1/0", "above_valence_band_eV": null, "below_conduction_band_eV": null}, {"charges": "0/-1", "above_valence_band_eV": 1.98, "below_conduction_band_eV": 2.44}], "formation_energy_with_fermi_level_at_valence_band_top_eV": {"+3": null, "+2": null, "+1": null, "0": 3.26, "-1": 5.24}, "formation_energy_with_fermi_level_in_mid_gap_eV": 3.03, "growth_for_these_energies": {"favours_the_defect": "most", "chemical_potentials_from_elements_at_0_K_eV": {"N": -1.03, "O": -2.85}, "in_equilibrium_with": ["N₂ gas at 1000 K and 1 bar", "elemental Sn", "solid Lu₂O₃ from the Materials Project"]}, "unpaired_electrons": {"+3": null, "+2": null, "+1": null, "0": 1, "-1": 0}, "capture_of_a_carrier": {"charge_before": 0, "captures": "electron", "zero_phonon_line_eV": 2.44, "relaxation_energy_eV": 1.23, "mean_phonon_energy_meV": 49, "huang_rhys_factor": 25.2, "classical_barrier_to_nonradiative_capture_eV": 0.3, "emission_peak_if_radiative_eV": 1.21, "emission_width_at_300_K_eV": 0.67}}, "ground_state": {"method": "r²SCAN", "program": "our DFT code", "energy_above_hull_meV_per_atom": 0, "magnetic_order": "none"}, "notes_on_the_results": {"notes": ["Charges from +3 to −1 were calculated, in a supercell of 88 atoms whose images lie 10.3 Å apart. There, at one mean-value k-point, away from Γ, VASP relaxed 20 defect structures with PBEsol, and then, with r²SCAN, the best at each charge that the defect held. A relaxation stops, often at its first step in the second functional, once it is predicted to gain under 4 meV more in the first or 8 meV in the second, and that gain is counted. One that runs out of steps may have up to 50 meV left. The size correction (after Kumagai and Oba) uses a static permittivity of 21. Of two sites it is on the one that is lowest at a charge of −1, by 0.43 eV in PBEsol. Its other charges were started only there, and on another site its levels may differ.", "Aligned by the mean electrostatic potential, HSE06's valence-band top lies 0.72 eV below r²SCAN's, and its conduction-band bottom 0.21 eV above r²SCAN's, whose gap is 3.49 eV with the supercell's settings. These values leave out spin–orbit coupling, which narrows the ground state's gap by 0.02 eV. Unless it is said below, a deep level stays put while those edges move, so its depth changes by that edge's shift.", "At a charge of −1, it has 2 Sn at 2.02 Å and 2 Lu at 2.33 Å, where O had 2 Sn at 2.04 Å and 2 Lu at 2.45 Å. At a charge of 0, with one unpaired electron and 71% of the atoms' spin on one N, it has 2 Sn at 2.06 Å and 2 Lu at 2.55 Å, where O had 2 Sn at 2.04 Å and 2 Lu at 2.45 Å. At a charge of +1, with two unpaired electrons and 58% of the atoms' spin on one N, it has 2 Sn at 2.17 Å, 2 Lu at 2.53 Å and 4 O at 2.56 Å, where O had 2 Sn at 2.04 Å, 2 Lu at 2.45 Å and 4 O at 2.62 Å. At a charge of +2, with one unpaired electron and 83% of the atoms' spin on one N and one O, it has 1 O at 1.38 Å and 2 Sn at 2.05 to 2.17 Å, where O had 2 Sn at 2.04 Å and 2 Lu at 2.45 Å (of which 2 Lu are now 2.75 to 2.99 Å away), and lies 0.3 Å off the site, and one O atom has moved 1.3 Å towards the defect's site. At a charge of +3, with two unpaired electrons and 82% of the atoms' spin on one N and one O, it has 1 O at 1.28 Å and 1 Lu at 2.56 Å, where O had 2 Sn at 2.04 Å and 2 Lu at 2.45 Å (of which 1 Lu is now 2.82 Å away and 2 Sn are now 2.34 Å away), and one O atom has moved 1.3 Å towards the defect's site.", "Where a closed shell's last filled and first empty orbitals lay close in energy and were at least partly localised, our DFT code relaxed it in r²SCAN both without spin and as a triplet. For the charge of +3, where they lay 0.94 eV apart, the triplet was then relaxed in VASP too, and there it lies 0.35 eV lower than the closed shell, and so takes its place. No state with opposed spins and no net moment was sought.", "At a charge of 0 the defect can capture an electron from the conduction-band bottom, which frees 2.44 eV. The atoms then move, by 3.7 amu^½ Å in mass-weighted distance, and give 1.23 eV to phonons, so the emission peaks at 1.21 eV. Of that relaxation, 0.38 eV is the correction for the cell's size, mostly for the ions' polarisation beyond it. The motion and its forces are only those within the cell. By the forces that set off that motion, the phonons' mean energy is 49 meV, and so the Huang–Rhys factor is 25. That makes the band 0.58 eV wide at half its height in the cold, and 0.67 eV at 300 K. The two states' parabolas cross 0.30 eV up, which is the classical barrier to capture without light. Any error in HSE06's gap passes into these energies. Stiff modes rule the phonons' mean energy, so the Huang–Rhys factor is a lower bound. In our tests in GaN, this method's emission peaks were 0.15 to 0.9 eV too low.", "This method gives each carrier all of its band edge's move from r²SCAN to HSE06, or none of it, though a carrier may really take a part. Carriers that several atoms near the defect share are given none, which may leave the calculated state too low at a charge of +3 and +1. That leaves the list of stable charges and the levels (+2/+1) and (+1/0) unsettled.", "N₂ and O₂ are taken as no richer than at 1000 K and 1 bar, and all else is at 0 K. With the Fermi level near enough to the valence-band top its energy is below zero, so it would form until it had pushed the Fermi level back.", "The charges +2 and +1 came out stable by no more than this method's error, so they may not all be stable. No charge more positive than +3 was calculated, though it may reach one, so a level may be missing, and the formation energy too high. Each charge's spin was chosen at a k-point that splits degenerate levels, and in PBEsol unless another came close there or a triplet was run as above, so a higher one may be the true one. Only the nearest neighbours are listed, so longer bonds may be left out. HSE06 often makes so wide a gap too narrow, by a few tenths of an eV or, in the widest, by over 2 eV, so levels may lie further from one edge or both than is given, and one just inside the true gap may be missed. The edges' error also passes into the formation energies of charged states, and of those with a shallow or localised carrier.", "With two or more holes, this defect may have a lower structure than the search found, since the atoms around it can then bond or move in more ways than were tried. So the values that this is likeliest to change aren't given, and the others are for the structures that were found."]}, "run_times": {"this_property": ["Our DFT code, r²SCAN single point (22 atoms, 4×4×4 k-mesh): 11 s on 4 vCPUs (AMD EPYC).", "Our DFT code, HSE06 single point (22 atoms, 3×3×3 k-mesh): 21 s on 16 vCPUs (AMD EPYC).", "Our DFT code, r²SCAN single point with band energies (22 atoms, 4×4×4 k-mesh, bands at 4 k-points): 11 s on 4 vCPUs (AMD EPYC).", "Our DFT code, r²SCAN DFPT Γ-point phonons, permittivity and Born charges with their ground state (22 atoms, 4×4×4 k-mesh, further k-points of its own for the field's response): 65 s on 16 vCPUs (AMD EPYC).", "pydefect, finite-size charge corrections, 25 runs: 2 to 4 s each on 4 vCPUs, summing to 63 s.", "Our DFT code, r²SCAN relaxation of a supercell's atoms, to compare its spins, 2 runs (88 atoms, 1 k-point): 1.7 min (3 steps) and 10 min (spin-polarised, 9 steps) on 4 vCPUs (Intel Xeon).", "Its runs, timed or not, include those on the perfect crystal, and any on an element, but not those behind its hull of competing phases."]}}